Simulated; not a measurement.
{"formula": "Rb2RuCl2F4", "space_group": "C2/m", "property": "Mössbauer parameters", "of": {"nucleus": "99Ru"}, "method": {"name": "r²SCAN+rVV10", "program": "dft", "known_error": "In our tests its isomer shifts missed 11 measured ones by 0.06 mm/s on average, of a range of 1.9."}, "notes": ["The parameters are for atoms at rest. Velocities are for the γ ray of 89.4 keV. The coupling is eQVzz, for the excited level's tabulated quadrupole moment Q of +231 mb (Stone, IAEA, INDC(NDS)-0833, 2021).", "The hyperfine field rests on the calculated magnetic order, leaves out its orbital and dipolar parts, which can be as large, and isn't given as a value. In our tests on two oxides, with parallel spins, it was 0.9 and 2.9 times the measured one.", "The isomer shift is against Ru metal, from the density at the nucleus by a straight line that is fitted to the measured shifts of 11 sites. Four of those are complex ions, which we calculated in salts of our own choice. We haven't compared this nucleus's calculated couplings with measured ones.", "The gradients are those of the magnetic state, whose order, uneven filling of the orbitals or slight distortion can give a site a gradient or an asymmetry that the structure's symmetry forbids.", "The gradient at Ru depends on how its open d shell is filled, which spin–orbit coupling, left out here, can change. In our tests on four salts of Fe with nearly degenerate d orbitals, the splittings were mostly 1.6 to 3 times too large.", "The remaining notes are on the crystal's structure and ground state.", "Without a U, the gap in r²SCAN+rVV10 of a compound with moments on an open d shell can be several times too narrow.", "r²SCAN+rVV10 can choose the wrong magnetic order, or give one to a crystal that really has none."], "caution": "The crystal's structure or ground state is in some doubt; see the notes after the results.", "structure": {"cell": {"a": 9.093, "b": 8.286, "c": 6.639, "beta": 133.12}, "sites": [["Rb", "4g", 0, 0.2486, 0], ["Ru", "2c", 0, 0, 0.5], ["Cl", "4h", 0, 0.2818, 0.5], ["F", "4i", 0.1663, 0, 0.4238], ["F", "4i", 0.2339, 0, 0.8974]], "relaxed_in": "r²SCAN+rVV10", "starting_structure": "a calculated one, made by putting other elements into a structure from the Materials Project or the Crystallography Open Database and relaxing it with the learned potential PET-OMat"}, "values": {"sites": {"Ru": {"isomer_shift_mm_per_s": -0.29, "quadrupole_coupling_mm_per_s": 1.52, "Vzz_1e21_V_per_m2": 19.7, "asymmetry": 0.1, "Vzz_axis": "at 14° to its shortest bond (to F)", "contact_hyperfine_field_T": null}}}, "ground_state": {"method": "r²SCAN+rVV10", "program": "dft", "energy_above_hull_meV_per_atom": 25, "magnetic_order": "antiferromagnetic", "kind_of_order_is_decided_in_this_method": false}, "notes_on_the_results": {"notes": ["At Ru the calculation gives a contact hyperfine field of size 40.5 T.", "By Löwdin's projections, Ru's d orbitals hold 6.09 electrons, and dxy + dx²−y² − (dxz + dyz)/2 − dz² is +0.79, with z along the axis of Vzz. These counts move charge from anions to cations, so they compare only between sites with like neighbours, and to about 0.03 electron. A positive imbalance makes Vzz more positive, but uneven p orbitals, which aren't counted, often outweigh it.", "The remaining notes are on the crystal's structure and ground state.", "The crystal's relaxation began in space group I4/m with 9 atoms in the primitive cell, and didn't keep that symmetry.", "The magnetic order is undecided, since the lowest states are too close to rank with confidence.", "The ground state leaves out spin–orbit coupling, which is strong on Ru, and can change or remove the moments, and with them the order and any gap."]}, "run_times": {"this_property": ["r²SCAN+rVV10 single point with electric field gradients (18 atoms, 108 k-points, spin-polarised): 35 s on 16 vCPUs (Intel Xeon).", "r²SCAN+rVV10 single point (18 atoms, 108 k-points, spin-polarised): 33 s on 16 vCPUs (AMD EPYC).", "Together these used 18 vCPU-minutes."]}}